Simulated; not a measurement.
{"formula": "SrLaAlO4", "space_group": "I4mm", "property": "effective masses", "method": {"name": "r²SCAN without spin–orbit coupling or phonons, as the bare bands' conductivity masses, averaged over each edge's carriers at 300 K", "program": "The DFT code and BoltzTraP2 26.3.1", "known_error": "In our tests against HSE06 with spin–orbit coupling, r²SCAN's mean masses were 8% off for the electrons of 12 semiconductors and 13% off for the holes of nine, which were mostly too light."}, "notes": ["A carrier's mass is the harmonic mean over directions.", "The distance to the next band is the least at one k-point, among the states within 0.1 eV of the edge.", "Coordinates of k are in the reciprocal axes of the conventional cell.", "The remaining notes are on the crystal's structure and ground state.", "The gap in r²SCAN is typically 20 to 30% too narrow, by our tests."], "structure": {"cell": {"a": 3.766, "c": 12.512}, "sites": [["Sr", "2a", 0, 0, 0], ["La", "2a", 0, 0, 0.2838], ["Al", "2a", 0, 0, 0.6365], ["O", "2a", 0, 0, 0.4795], ["O", "2a", 0, 0, 0.8028], ["O", "4b", 0, 0.5, 0.1461]], "relaxed_in": "r²SCAN", "starting_structure": "a calculated one from the Materials Project"}, "values": {"electron_mass_mₑ": 0.7, "electron_masses_by_direction_mₑ": {"in the ab plane": 0.61, "along c": 1.0}, "electron_density_of_states_mass_mₑ": 0.7, "effective_density_of_conduction_states_at_300_K_per_cm3": 1.5e+19, "conduction_bottom_at": "zone-boundary point k = (0, 0, 1)", "distance_to_the_next_conduction_band_eV": 1.64, "hole_mass_mₑ": 1.9, "hole_masses_by_direction_mₑ": {"in the ab plane": 2.3, "along c": 1.4}, "hole_density_of_states_mass_mₑ": 6.2, "effective_density_of_valence_states_at_300_K_per_cm3": 3.9e+20, "valence_top_at": "near k = (0.26, 0, 0)", "distance_to_the_next_valence_band_eV": 0.16}, "ground_state": {"method": "r²SCAN", "program": "dft", "energy_above_hull_meV_per_atom": 5, "magnetic_order": "none"}, "notes_on_the_results": {"notes": ["The remaining notes are on the crystal's structure and ground state.", "The crystal lies 5 meV per atom above another structure of this formula, one from our own calculations in space group C2/m."]}, "run_times": {"this_property": ["r²SCAN single point with band energies, 6 runs (7 atoms, 100 k-points): from 4 s (bands at 1 k-point) to 24 s (bands at 250 k-points) on 4 vCPUs (AMD EPYC), summing to 91 s.", "BoltzTraP2, band interpolation and Boltzmann transport (7 atoms, 4 bands, 554 irreducible k-points): 9 s on 4 vCPUs (AMD EPYC).", "Together these used 6.7 vCPU-minutes."]}}